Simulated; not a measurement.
{"formula": "Li2HgGeF8", "space_group": "C2/m", "property": "spin–orbit splittings at the band edges", "method": {"name": "r²SCAN with spin–orbit coupling", "program": "dft", "known_error": "In our tests on 11 semiconductors with no atom heavier than tellurium, r²SCAN's split-off energies were typically 5% under the measured ones (in Carrier and Wei, arXiv:cond-mat/0403409), while its gaps are usually too narrow, and its spin splittings have had only one test against measurement (Sakano et al., arXiv:1205.3005)."}, "notes": ["The bands, and so the gap, were made self-consistent with spin–orbit coupling, with no atom moved.", "The crystal has an inversion, which with time reversal keeps every level twofold, so no band's spins are split.", "Coordinates of k are in the reciprocal axes of the conventional cell.", "The remaining notes are on the crystal's structure and ground state.", "The gap of a halide in r²SCAN is typically 25 to 35% too narrow, by our tests."], "values": {"r²SCAN_gap_without_the_coupling_eV": 3.58, "r²SCAN_gap_with_the_coupling_eV": 3.5, "valence_top_at": "zone-boundary point k = (0.5, 0.5, −0.5)", "conduction_bottom_at": "Γ", "valence_spin_splitting_meV": 0, "valence_spin_splitting_coefficient_α_eV_Å": 0, "conduction_spin_splitting_meV": 0, "conduction_spin_splitting_coefficient_α_eV_Å": 0}, "structure": {"cell": {"a": 6.584, "b": 6.354, "c": 6.864, "beta": 94.48}, "sites": [["Li", "4i", 0.4773, 0, 0.7525], ["Hg", "2a", 0, 0, 0], ["Ge", "2c", 0, 0, 0.5], ["F", "4i", 0.2706, 0, 0.5117], ["F", "4i", 0.3135, 0, -0.0017], ["F", "8j", 0.0082, 0.2004, 0.6898]], "relaxed_in": "r²SCAN", "starting_structure": "a calculated one from the Alexandria database"}, "ground_state": {"method": "r²SCAN", "program": "dft", "energy_above_hull_meV_per_atom": 49, "magnetic_order": "none"}, "notes_on_the_results": {"notes": ["Without the coupling, neither edge is a threefold level that lies clear of the other bands, so no split-off energy is given."]}, "run_times": {"this_property": ["r²SCAN+SOC single point with band energies (12 atoms, 64 k-points, with a search for the band edges over many further k-points): 14 s on 16 vCPUs (Intel Xeon)."]}}